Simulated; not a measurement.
{"formula": "Ba2YSe3", "space_group": "P-3m1", "property": "electric field gradients and quadrupole couplings", "method": {"name": "r²SCAN+rVV10", "program": "dft", "known_error": "In our tests on 74 crystals, 83 quadrupole couplings of various elements lay typically 10% from the measured ones, and within 25% four times in five, though small ones can be far off."}, "notes": ["The gradients are for atoms at rest. Vzz is the tensor's principal value of largest size. A coupling is the size of eQVzz/h, for the isotope's tabulated quadrupole moment Q (Stone, IAEA, INDC(NDS)-0833, 2021). A site's number counts its element's sites in the structure's order."], "caution": "Some of these results are doubtful; see the notes after them.", "values": {"sites": {"Ba": {"Vzz_1e21_V_per_m2": -4.42, "asymmetry": 0.0, "Vzz_axis": "along c", "isotope": "137Ba", "quadrupole_coupling_size_MHz": 25.2, "highest_NQR_line_MHz": 12.6}, "Y": {"Vzz_1e21_V_per_m2": 1.51, "asymmetry": 0.0}, "Se1": {"Vzz_1e21_V_per_m2": 2.9, "asymmetry": 0.0}, "Se2": {"Vzz_1e21_V_per_m2": -2.77, "asymmetry": 0.0}}}, "structure": {"cell": {"a": 4.374, "c": 11.176}, "sites": [["Ba", "2d", "1/3", "2/3", 0.3226], ["Y", "1a", 0, 0, 0], ["Se", "1b", 0, 0, 0.5], ["Se", "2d", "1/3", "2/3", 0.8634]], "relaxed_in": "r²SCAN+rVV10", "starting_structure": "a calculated one from the Open Quantum Materials Database"}, "ground_state": {"method": "r²SCAN+rVV10", "program": "dft", "energy_above_hull_meV_per_atom": 29, "magnetic_order": "none"}, "notes_on_the_results": {"notes": ["At Y, Se1 and Se2, a coarser mesh of k-points may change the gradient by up to a quarter, or by 0.04 × 10²¹ V/m² where it is small."]}, "run_times": {"this_property": ["r²SCAN+rVV10 single point with electric field gradients, 2 runs (6 atoms): 9 s (1,125 k-points) and 16 s (2,888 k-points) on 16 vCPUs (AMD EPYC)."]}}